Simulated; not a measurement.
{"formula": "Mg2VAu8", "space_group": "C2/m", "property": "relaxed structure and formation energy", "method": {"name": "r²SCAN", "program": "our DFT code", "known_error": "On magnetic metals in our tests, it missed measured formation enthalpies by 0.08 eV per atom and volumes by 2% on average. Its competing phases and elements may have used any of our builds. Put on one zero, their energies agreed within 0.13 meV per atom in nine of ten, but about one magnetic run in fifty ended in another state."}, "notes": ["A learned potential took the relaxation's first steps, and DFT finished it. No distortion of lower symmetry was looked for, except any that an order of spins or orbitals brings, so the crystal may be unstable against one.", "The values with spin–orbit coupling rest on a further run, with no atom moved and the spins started along c. All the others leave it out. In our tests on six compounds, our DFT code and VASP differed by 0.01 eV per atom on average in the coupling's effect on the formation energy.", "The hull is built from a list of measured and predicted phases of these elements, in the same method. Most of those were relaxed by a learned potential and then loosely by DFT, which in a few left the potential's cell as it was.", "In our tests the cohesive energies of 22 transition metals missed by 0.4 eV per atom on average, and a compound carries its elements' errors in proportion.", "The states at the Fermi level are averaged over about 0.1 eV.", "A label such as Au1 counts that element's sites, in the structure's order.", "The formation energy is relative to hcp Mg, bcc V and fcc Au.", "Our list of phases has no other structure of this formula, so none was compared.", "r²SCAN can give a metal moments that are too large, or that the real one lacks, and can choose the wrong order."], "values": {"formation_energy_eV_per_atom": -0.295, "energy_above_hull_meV_per_atom": 48, "cohesive_energy_eV_per_atom": 3.52, "band_gap_eV": 0.0, "states_at_fermi_level_per_eV_per_atom": 0.35, "unenhanced_sommerfeld_coefficient_mJ_per_K2_per_mol_of_atoms": 0.84, "density_g_per_cm3": 14.71, "volume_Å3_per_atom": 17.19, "magnetic_order": "antiferromagnetic", "kind_of_order_is_decided_in_this_method": true, "net_moment_μB_per_formula_unit": 0.0, "formation_energy_with_spin_orbit_eV_per_atom": -0.306, "band_gap_with_spin_orbit_eV": 0.0, "states_at_fermi_level_with_spin_orbit_per_eV_per_atom": 0.34, "dimensions_of_bonding": 3, "is_polar": false, "nearest_neighbours_Å": {"Mg–Au": 2.81, "V–Au": 2.83, "Au–Au": 2.84}, "neighbours": {"Mg": "10 Au at 2.81 to 2.93 Å and 2 Mg at 3.15 Å [cuboctahedron]", "V": "12 Au at 2.83 to 2.94 Å [cuboctahedron]", "Au1": "3 Mg (2 at 2.81 and 1 at 2.89 Å), 8 Au at 2.84 to 3.16 Å and 1 V at 2.88 Å [cuboctahedron]", "Au2": "3 Mg (2 at 2.83 and 1 at 2.84 Å), 1 V at 2.83 Å and 8 Au at 2.87 to 2.97 Å [cuboctahedron]", "Au3": "7 Au at 2.84 to 2.95 Å, 3 Mg (2 at 2.85 and 1 at 2.93 Å) and 2 V at 2.94 Å [cuboctahedron]", "Au4": "1 Mg at 2.84 Å, 9 Au at 2.86 to 3.05 Å and 2 V at 2.87 Å [cuboctahedron]"}, "lowest_mixture_of_other_formulas": [{"formula": "MgAu3", "space_group": "Cmcm", "share_of_atoms": 0.727, "formation_energy_eV_per_atom": -0.408, "structure_is_from": "the Materials Project"}, {"formula": "VAu2", "space_group": "Immm", "share_of_atoms": 0.273, "formation_energy_eV_per_atom": -0.168, "structure_is_from": "the Materials Project"}], "energy_above_that_mixture_meV_per_atom": 48}, "structure": {"cell": {"a": 14.654, "b": 4.11, "c": 6.552, "beta": 106.55}, "sites": [["Mg", "4i", 0.2784, 0, 0.3461], ["V", "2a", 0, 0, 0], ["Au", "4i", 0.0988, 0, 0.4482], ["Au", "4i", 0.177, 0, 0.9065], ["Au", "4i", 0.3582, 0, 0.8094], ["Au", "4i", 0.4592, 0, 0.2678]], "relaxed_in": "r²SCAN", "before_relaxation": {"source": "a calculated one from the Alexandria database", "space_group": "C2/m", "cell": {"a": 14.776, "b": 4.167, "c": 6.58, "beta": 106.6}, "sites": [["Mg", "4i", 0.2789, 0, 0.3466], ["V", "2a", 0, 0, 0], ["Au", "4i", 0.0981, 0, 0.4473], ["Au", "4i", 0.176, 0, 0.9057], ["Au", "4i", 0.3569, 0, 0.8089], ["Au", "4i", 0.4601, 0, 0.2653]]}}, "run_times": {"relaxation_and_ground_state": ["The learned potential PET-OMat, first guess at the structure, which DFT may not use (11 atoms): 14 s on 4 vCPUs (AMD EPYC).", "Our DFT code, r²SCAN single point, 2 runs (11 atoms): 23 s (240 k-points, light settings) and 30 s (60 k-points, spin-polarised) on 4 vCPUs (Intel Xeon).", "Our DFT code, r²SCAN single point, 11 runs (spin-polarised): from 17 s (11 atoms, 240 k-points, light settings) to 2.5 min (22 atoms, 144 k-points, light settings) on 16 vCPUs, summing to 10 min.", "Our DFT code, r²SCAN relaxation, 2 runs (spin-polarised, 5 steps): 42 s (22 atoms, 108 k-points) and 52 s (11 atoms, 225 k-points) on 16 vCPUs (Intel Xeon).", "Our DFT code, r²SCAN single point with band energies (22 atoms, 240 k-points, bands at 183 k-points, spin-polarised): 2.1 min on 16 vCPUs (Intel Xeon).", "Our DFT code, r²SCAN single point with density of states (22 atoms, 54 k-points, 432-point k-mesh for the density of states, spin-polarised): 87 s on 16 vCPUs (Intel Xeon).", "Our DFT code, r²SCAN+SOC single point with density of states (22 atoms, 54 k-points, 432-point k-mesh for the density of states): 2.9 min on 16 vCPUs (AMD EPYC).", "Together these used 4.9 vCPU-hours."]}}